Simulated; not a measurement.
{"formula": "Ba4SrAu2", "space_group": "Ima2", "property": "Bader charges", "method": {"name": "r²SCAN, with Bader's analysis of the density", "program": "our DFT code", "known_error": "In our tests on over 100 crystals, our DFT code's and VASP's mean charges of an element differed by 0.01 e in the median, and by about 0.3 e at most, in perchlorates, where our DFT code's match a calculation with all the electrons."}, "notes": ["Sites are numbered by element in the order of the structure's list, and are given only where an element's atoms differ by 0.05 e or more.", "A Bader charge is not an oxidation state: in a salt it's usually smaller, and in an alloy it also counts how the atoms share the space.", "Our own script averages the atoms' charges, and gives any maximum of the density on a bond between two like atoms of a non-metal or metalloid to those atoms.", "Electrons between the atoms, as in an electride, count as an atom's unless the density has a maximum there.", "The values leave out spin–orbit coupling.", "The remaining notes are on the crystal's structure and ground state.", "r²SCAN can give a metal moments that are too large, or that the real one lacks, and can choose the wrong order."], "values": {"mean_charges_e": {"Ba": 0.8, "Sr": 0.41, "Au": -1.8}, "charges_of_unlike_sites_e": {"Ba1": 0.62, "Ba2": 1.08, "Ba3": 0.75, "Au1": -1.99, "Au2": -1.6}, "mean_basin_volumes_Å3": {"Ba": 45.8, "Sr": 54.5, "Au": 51.6}}, "structure": {"cell": {"a": 8.807, "b": 20.243, "c": 7.651}, "sites": [["Ba", "4b", 0.25, 0.0042, 0.0174], ["Ba", "4b", 0.25, 0.113, 0.5], ["Ba", "8c", 0.0105, 0.6922, 0.5235], ["Sr", "4b", 0.25, 0.5965, 1], ["Au", "4a", 0, 0, 0.3311], ["Au", "4b", 0.25, 0.2455, 0.7658]], "relaxed_in": "r²SCAN", "starting_structure": "a calculated one from the Alexandria database"}, "ground_state": {"method": "r²SCAN", "program": "our DFT code", "energy_above_hull_meV_per_atom": 58, "magnetic_order": "ferromagnetic", "kind_of_order_is_decided_in_this_method": false}, "run_times": {"this_property": ["Our DFT code, r²SCAN single point with Bader charges (14 atoms, 144 k-points, spin-polarised): 24 min on 16 vCPUs (Intel Xeon)."]}}